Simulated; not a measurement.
{"formula": "C5H8AgBrN2", "space_group": "C2/m", "property": "electric field gradients and quadrupole couplings", "method": {"name": "r²SCAN+rVV10", "program": "dft", "known_error": "In our tests on 74 crystals, 83 quadrupole couplings of various elements lay typically 10% from the measured ones, and within 25% four times in five, though small ones can be far off."}, "notes": ["The gradients are for atoms at rest. Vzz is the tensor's principal value of largest size. A coupling is the size of eQVzz/h, for the isotope's tabulated quadrupole moment Q (Stone, IAEA, INDC(NDS)-0833, 2021). A site's number counts its element's sites in the structure's order.", "Our tests had no ²H, and no ¹⁴N in a molecule. Where water or a CH₃, NH₃ or NH₄ group turns, a measured coupling is an average, and can be far smaller.", "The remaining notes are on the crystal's structure and ground state.", "r²SCAN+rVV10 puts Cu's and Ag's filled d levels too high, so such a compound's gap is typically 0.6 to 1.1 eV too narrow, and can close."], "values": {"sites": {"Ag1": {"Vzz_1e21_V_per_m2": -36.6, "asymmetry": 0.1}, "Ag2": {"Vzz_1e21_V_per_m2": -17.0, "asymmetry": 0.39}, "C1": {"Vzz_1e21_V_per_m2": 3.69, "asymmetry": 0.11}, "C2": {"Vzz_1e21_V_per_m2": -3.78, "asymmetry": 0.2}, "C3": {"Vzz_1e21_V_per_m2": 3.68, "asymmetry": 0.04}, "C4": {"Vzz_1e21_V_per_m2": -2.21, "asymmetry": 0.6}, "C5": {"Vzz_1e21_V_per_m2": -2.25, "asymmetry": 0.55}, "N1": {"Vzz_1e21_V_per_m2": -4.68, "asymmetry": 0.21, "isotope": "14N", "quadrupole_coupling_size_MHz": 2.31, "highest_NQR_line_MHz": 1.85}, "N2": {"Vzz_1e21_V_per_m2": -4.68, "asymmetry": 0.22, "isotope": "14N", "quadrupole_coupling_size_MHz": 2.31, "highest_NQR_line_MHz": 1.86}, "H1": {"Vzz_1e21_V_per_m2": 2.82, "asymmetry": 0.09, "isotope": "2H", "quadrupole_coupling_size_MHz": 0.195, "highest_NQR_line_MHz": 0.151}, "H2": {"Vzz_1e21_V_per_m2": 2.68, "asymmetry": 0.09, "isotope": "2H", "quadrupole_coupling_size_MHz": 0.185, "highest_NQR_line_MHz": 0.143}, "H3": {"Vzz_1e21_V_per_m2": 2.87, "asymmetry": 0.1, "isotope": "2H", "quadrupole_coupling_size_MHz": 0.198, "highest_NQR_line_MHz": 0.154}, "H4": {"Vzz_1e21_V_per_m2": 2.85, "asymmetry": 0.1, "isotope": "2H", "quadrupole_coupling_size_MHz": 0.197, "highest_NQR_line_MHz": 0.153}, "H5": {"Vzz_1e21_V_per_m2": 2.64, "asymmetry": 0.08, "isotope": "2H", "quadrupole_coupling_size_MHz": 0.183, "highest_NQR_line_MHz": 0.141}, "H6": {"Vzz_1e21_V_per_m2": 2.63, "asymmetry": 0.08, "isotope": "2H", "quadrupole_coupling_size_MHz": 0.182, "highest_NQR_line_MHz": 0.14}, "Br": {"Vzz_1e21_V_per_m2": 23.2, "asymmetry": 0.04, "Vzz_axis": "towards a neighbouring Ag", "isotope": "79Br", "quadrupole_coupling_size_MHz": 174, "highest_NQR_line_MHz": 86.8}}}, "structure": {"cell": {"a": 15.533, "b": 6.142, "c": 8.185, "beta": 109.84}, "sites": [["Ag", "2a", 0, 0, 0], ["Ag", "2b", 0, 0.5, 0], ["C", "4i", 0.1022, 0, 0.6791], ["C", "4i", 0.1329, 0, -0.0033], ["C", "4i", 0.2117, 0, 0.3149], ["C", "4i", 0.2566, 0, 0.9122], ["C", "4i", 0.2871, 0, 0.0885], ["N", "4i", 0.1625, 0, 0.8593], ["N", "4i", 0.2105, 0, 0.1368], ["H", "4i", 0.1438, 0, 0.5957], ["H", "4i", 0.2825, 0, 0.4024], ["H", "4i", 0.2936, 0, 0.8219], ["H", "4i", 0.3557, 0, 0.1817], ["H", "8j", 0.0591, 0.1452, 0.6529], ["H", "8j", 0.1765, 0.1448, 0.3377], ["Br", "4i", 0.4436, 0, 0.6776]], "relaxed_in": "r²SCAN+rVV10", "starting_structure": "a measured one from the Crystallography Open Database"}, "ground_state": {"method": "r²SCAN+rVV10", "program": "dft", "energy_above_hull_meV_per_atom": 223, "magnetic_order": "none"}, "notes_on_the_results": {"notes": ["By Löwdin's projections, Br's p orbital along the axis of Vzz holds 1.74 electrons, and the two across it 1.93 each on average. These counts move charge from anions to cations, so they compare only between sites with like neighbours, and to about 0.03 electron. In our tests an imbalance of under 0.2 electron followed the gradient poorly.", "The remaining notes are on the crystal's structure and ground state.", "Its volume ends 6% smaller than in the measured structure from which it began. The calculation leaves out thermal and zero-point expansion."]}, "run_times": {"this_property": ["r²SCAN+rVV10 single point with electric field gradients (34 atoms, 96 k-points): 15 s on 16 vCPUs (AMD EPYC).", "r²SCAN+rVV10 single point (34 atoms, 96 k-points): 17 s on 16 vCPUs (AMD EPYC).", "Together these used 8.5 vCPU-minutes."]}}